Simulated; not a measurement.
{"formula": "Zr8MnGa2", "space_group": "Immm", "property": "magnetic ground state among collinear orders", "method": {"name": "r²SCAN", "program": "dft", "known_error": "On metals of V to Ni other than oxides and halides in our tests, it told rightly whether a magnet has a net moment or is an antiferromagnet in 82 of 96, made strong magnets' net moments 14% too large on average, and gave moments to 13 of 22 that have no magnetic order. Its competing phases and elements may have used any of our builds. Put on one zero, their energies agreed within 0.13 meV per atom in nine of ten, but about one magnetic run in fifty ended in another state."}, "notes": ["The moments are spins alone, and a site's is that within a sphere whose radius is about 0.4 of its atom's shortest bond.", "A label such as Zr1 counts that element's sites, in the structure's order.", "Plain r²SCAN's moments in the antiferromagnetic metals that we tested were about right where the measured ones are large, but 1 to 2 μB too high where those are about 2 μB or less. Plain r²SCAN also gives moments, small or large, to many metals that have no magnetic order."], "caution": "Some of these results are doubtful; see the notes after them.", "values": {"magnetic_order": "antiferromagnetic", "kind_of_order_is_decided_in_this_method": true, "net_moment_μB_per_formula_unit": 0.0, "site_moments_μB": {"Zr1": [0.41, -0.41], "Zr2": [0.28, -0.28], "Zr3": [0.2, -0.2, 0.16, -0.16], "Mn": [1.47, -1.47]}, "list_of_orders": [{"order": "the ground state's order (spins opposed in all of the Mn–Zr2 pairs at 3.59 Å and half of the Zr2–Zr2 pairs at 4.45 Å)", "energy_meV_per_magnetic_atom": -43}, {"order": "spins opposed in all of the Mn–Zr2 pairs at 3.59 Å and all of the Zr2–Zr2 pairs at 4.45 Å (0.8 μB on Mn)", "energy_meV_per_magnetic_atom": -19.6}, {"order": "no moments", "energy_meV_per_magnetic_atom": 0}]}, "structure": {"cell": {"a": 4.968, "b": 6.459, "c": 14.024}, "sites": [["Zr", "4g", 0, 0.2585, 0], ["Zr", "4i", 0, 0, 0.1833], ["Zr", "8l", 0, 0.2337, 0.3675], ["Mn", "2b", 0, 0.5, 0.5], ["Ga", "4j", 0.5, 0, 0.3133]], "relaxed_in": "r²SCAN", "starting_structure": "a calculated one from the Alexandria database"}, "ground_state": {"method": "r²SCAN", "program": "dft", "energy_above_hull_meV_per_atom": 143}, "notes_on_the_results": {"notes": ["By their coarse meshes of k-points, the list's energies can be several meV off.", "Spins are parallel out to 4.97 Å, and opposed in all of the Mn–Mn pairs at 6.46 Å and in half at 8.11 Å. The spins form alternating (011) layers, 5.9 Å apart.", "This is the lowest state found from 75 collinear starts. The list's distances and energies, per Mn, are from rougher runs with fewer k-points, on the structure relaxed from parallel spins. With the two compared states relaxed and with the full k-points, this state lies 55 meV per Mn below the state without moments.", "In its magnetic order, a distortion shifts atoms by up to 0.05 Å, which is averaged out in the structure that is given."]}}